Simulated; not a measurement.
{"formula": "CsBePO4", "space_group": "Pnma", "property": "phonon spectrum", "method": {"name": "harmonic phonons by finite displacements in r²SCAN", "program": "Our DFT code for the forces and phonopy 4.13 for the interpolation, with our own scripts for the force constants and sums", "known_error": "In our tests of r²SCAN, 11 of 136 crystals with a measured structure had an imaginary mode, and in 7 crystals whose lowest mode was at 20i to 73i cm⁻¹, VASP's lay within 9 cm⁻¹ of it."}, "notes": ["The LO–TO splitting is from Born charges and ε∞ found by perturbation theory in our DFT code with r²SCAN.", "The optical frequencies at Γ are without the shift of the longitudinal modes.", "The zone's boundary is listed only where a wave doubles the cell.", "A negative frequency is an imaginary one.", "Wavevectors q are in the reciprocal axes of the conventional cell.", "The remaining notes are on the crystal's structure and ground state.", "The gap in r²SCAN is typically 20 to 30% too narrow, by our tests."], "caution": "Some of these results are doubtful; see the notes after them.", "structure": {"cell": {"a": 8.682, "b": 5.152, "c": 8.885}, "sites": [["Cs", "4c", 0.0069, 0.25, 0.1992], ["Be", "4c", 0.3243, 0.25, 0.911], ["P", "4c", 0.1841, 0.25, 0.583], ["O", "4c", 0.0093, 0.25, 0.5972], ["O", "4c", 0.2572, 0.25, 0.7394], ["O", "8d", 0.2394, 0.0077, 0.4973]], "relaxed_in": "r²SCAN", "starting_structure": "a measured one from the Crystallography Open Database"}, "values": {"has_imaginary_modes": null, "highest_frequency_cm-1": 1241, "optical_frequencies_at_gamma_cm-1": [-13, 12, 53, 61, 64, 64, 67, 69, 70, 73, 78, 78, 80, 81, 95, 99, 103, 108, 144, 148, 159, 164, 184, 191, 214, 230, 239, 254, 261, 268, 279, 283, 323, 372, 395, 399, 408, 412, 421, 430, 460, 472, 476, 478, 489, 494, 495, 495, 498, 501, 545, 612, 615, 665, 683, 691, 694, 702, 710, 710, 715, 716, 719, 782, 797, 1034, 1035, 1036, 1036, 1042, 1051, 1069, 1073, 1092, 1098, 1104, 1114, 1114, 1196, 1200, 1206], "highest_longitudinal_frequency_at_gamma_cm-1": 1241, "frequencies_at_zone_boundary_cm-1": {"q = (1/2, 0, 0)": [-7, -7, 48, 48, 49, 49, 57, 57, 66, 66, 67, 67, 77, 77, 88, 88, 96, 96, 99, 99, 127, 127, 160, 160, 161, 161, 187, 187, 234, 234, 261, 261, 279, 279, 308, 308, 380, 380, 401, 401, 418, 418, 445, 445, 477, 477, 483, 483, 495, 495, 500, 500, 529, 529, 625, 625, 687, 687, 697, 697, 711, 711, 715, 715, 718, 718, 788, 788, 1035, 1035, 1036, 1036, 1046, 1046, 1075, 1075, 1098, 1098, 1104, 1104, 1178, 1178, 1226, 1226], "q = (0, 0, 1/2)": [38, 38, 53, 53, 64, 64, 66, 66, 72, 72, 75, 75, 89, 89, 94, 94, 109, 109, 119, 119, 151, 151, 162, 162, 179, 179, 196, 196, 202, 202, 224, 224, 272, 272, 290, 290, 387, 387, 406, 406, 419, 419, 448, 448, 477, 477, 481, 481, 496, 496, 499, 499, 555, 555, 612, 612, 675, 675, 702, 702, 713, 713, 716, 716, 717, 717, 789, 789, 1035, 1035, 1036, 1036, 1056, 1056, 1076, 1076, 1098, 1098, 1116, 1116, 1181, 1181, 1205, 1205], "q = (0, 1/2, 1/2)": [42, 42, 47, 47, 57, 57, 61, 61, 62, 62, 76, 76, 81, 81, 82, 82, 108, 108, 158, 158, 181, 181, 207, 207, 224, 224, 226, 226, 256, 256, 264, 264, 297, 297, 308, 308, 371, 371, 372, 372, 428, 428, 437, 437, 468, 468, 478, 478, 496, 496, 512, 512, 534, 534, 590, 590, 671, 671, 689, 689, 705, 705, 708, 708, 756, 756, 758, 758, 1042, 1042, 1044, 1044, 1065, 1065, 1079, 1079, 1101, 1101, 1117, 1117, 1170, 1170, 1205, 1205], "q = (1/2, 1/2, 1/2)": [48, 48, 48, 48, 64, 64, 64, 64, 73, 73, 73, 73, 82, 82, 82, 82, 123, 123, 123, 123, 194, 194, 194, 194, 224, 224, 224, 224, 264, 264, 264, 264, 302, 302, 302, 302, 372, 372, 372, 372, 433, 433, 433, 433, 470, 470, 470, 470, 501, 501, 501, 501, 564, 564, 564, 564, 687, 687, 687, 687, 709, 709, 709, 709, 751, 751, 751, 751, 1043, 1043, 1043, 1043, 1069, 1069, 1069, 1069, 1107, 1107, 1107, 1107, 1192, 1192, 1192, 1192], "q = (1/2, 0, 1/2)": [51, 51, 55, 55, 56, 56, 61, 61, 71, 71, 75, 75, 85, 85, 98, 98, 110, 110, 112, 112, 154, 154, 158, 158, 196, 196, 197, 197, 198, 198, 217, 217, 272, 272, 288, 288, 384, 384, 406, 406, 421, 421, 448, 448, 479, 479, 482, 482, 498, 498, 499, 499, 529, 529, 629, 629, 694, 694, 700, 700, 708, 708, 713, 713, 717, 717, 783, 783, 1035, 1035, 1036, 1036, 1061, 1061, 1064, 1064, 1100, 1100, 1103, 1103, 1171, 1171, 1228, 1228], "q = (0, 1/2, 0)": [54, 54, 59, 59, 64, 64, 64, 64, 70, 70, 79, 79, 108, 108, 128, 128, 155, 155, 162, 162, 174, 174, 185, 185, 216, 216, 216, 216, 232, 232, 252, 252, 291, 291, 303, 303, 369, 369, 379, 379, 430, 430, 442, 442, 468, 468, 477, 477, 500, 500, 512, 512, 545, 545, 582, 582, 660, 660, 690, 690, 707, 707, 713, 713, 752, 752, 761, 761, 1043, 1043, 1044, 1044, 1064, 1064, 1086, 1086, 1104, 1104, 1110, 1110, 1172, 1172, 1201, 1201], "q = (1/2, 1/2, 0)": [63, 63, 63, 63, 66, 66, 66, 66, 73, 73, 73, 73, 112, 112, 112, 112, 159, 159, 159, 159, 188, 188, 188, 188, 207, 207, 207, 207, 243, 243, 243, 243, 297, 297, 297, 297, 376, 376, 376, 376, 433, 433, 433, 433, 473, 473, 473, 473, 504, 504, 504, 504, 566, 566, 566, 566, 678, 678, 678, 678, 714, 714, 714, 714, 751, 751, 751, 751, 1043, 1043, 1043, 1043, 1072, 1072, 1072, 1072, 1106, 1106, 1106, 1106, 1190, 1190, 1190, 1190]}, "dispersion_cm-1": {"(ζ, 0, 0)": {"ζ = 0": [-13, 0, 0, 0, 12, 53, 61, 64, 64, 67, 69, 70, 73, 78, 78, 80, 81, 99, 103, 108, 119, 144, 148, 159, 164, 184, 191, 214, 230, 239, 254, 261, 268, 280, 283, 323, 372, 395, 399, 408, 412, 421, 430, 460, 472, 476, 478, 489, 494, 495, 498, 501, 519, 545, 615, 626, 665, 691, 694, 701, 705, 710, 715, 716, 719, 739, 782, 797, 1034, 1035, 1036, 1036, 1042, 1051, 1069, 1081, 1092, 1098, 1114, 1114, 1157, 1196, 1200, 1241], "ζ = 1/4*": [-12, 9, 26, 32, 39, 54, 60, 61, 62, 63, 68, 70, 71, 81, 82, 82, 90, 96, 102, 111, 116, 139, 147, 159, 162, 184, 186, 201, 220, 247, 255, 261, 273, 282, 290, 319, 374, 391, 397, 407, 413, 421, 435, 454, 476, 477, 477, 487, 494, 495, 498, 501, 522, 539, 620, 626, 671, 692, 697, 702, 703, 710, 713, 717, 719, 731, 784, 794, 1034, 1035, 1036, 1036, 1043, 1049, 1071, 1079, 1094, 1098, 1108, 1110, 1164, 1188, 1212, 1237], "ζ = 1/2": [-7, -7, 48, 48, 49, 49, 57, 57, 66, 66, 67, 67, 77, 77, 88, 88, 96, 96, 99, 99, 127, 127, 160, 160, 161, 161, 187, 187, 234, 234, 261, 261, 279, 279, 308, 308, 380, 380, 401, 401, 418, 418, 445, 445, 477, 477, 483, 483, 495, 495, 500, 500, 529, 529, 625, 625, 687, 687, 697, 697, 711, 711, 715, 715, 718, 718, 788, 788, 1035, 1035, 1036, 1036, 1046, 1046, 1075, 1075, 1098, 1098, 1104, 1104, 1178, 1178, 1226, 1226]}, "(0, ζ, 0)": {"ζ = 0": [-5, 0, 0, 0, 12, 53, 61, 64, 64, 67, 69, 70, 73, 78, 78, 80, 81, 95, 99, 108, 122, 144, 148, 159, 164, 184, 191, 214, 230, 239, 254, 261, 270, 279, 283, 323, 371, 395, 399, 408, 412, 421, 430, 460, 472, 476, 478, 494, 495, 495, 498, 501, 545, 553, 612, 615, 665, 683, 691, 694, 701, 710, 710, 715, 716, 763, 782, 797, 1035, 1036, 1036, 1042, 1051, 1069, 1073, 1092, 1098, 1104, 1114, 1114, 1133, 1196, 1200, 1206], "ζ = 1/4*": [44, 50, 51, 59, 62, 63, 67, 70, 72, 72, 72, 73, 92, 93, 93, 103, 106, 117, 126, 166, 174, 181, 181, 182, 192, 201, 201, 224, 227, 230, 232, 242, 272, 277, 280, 304, 372, 385, 390, 390, 429, 431, 433, 456, 467, 480, 483, 485, 490, 491, 508, 511, 549, 558, 574, 603, 654, 675, 680, 692, 698, 712, 719, 734, 738, 745, 776, 778, 1040, 1041, 1042, 1044, 1054, 1070, 1077, 1090, 1100, 1105, 1110, 1111, 1148, 1193, 1198, 1199], "ζ = 1/2": [54, 54, 59, 59, 64, 64, 64, 64, 70, 70, 79, 79, 108, 108, 128, 128, 155, 155, 162, 162, 174, 174, 185, 185, 216, 216, 216, 216, 232, 232, 252, 252, 291, 291, 303, 303, 369, 369, 379, 379, 430, 430, 442, 442, 468, 468, 477, 477, 500, 500, 512, 512, 545, 545, 582, 582, 660, 660, 690, 690, 707, 707, 713, 713, 752, 752, 761, 761, 1043, 1043, 1044, 1044, 1064, 1064, 1086, 1086, 1104, 1104, 1110, 1110, 1172, 1172, 1201, 1201]}, "(0, 0, ζ)": {"ζ = 0": [-13, 0, 0, 0, 12, 53, 61, 64, 64, 67, 69, 70, 73, 78, 78, 80, 81, 95, 103, 108, 118, 144, 149, 159, 164, 184, 191, 214, 230, 239, 254, 261, 268, 279, 283, 323, 371, 395, 399, 408, 412, 421, 430, 460, 472, 476, 478, 489, 494, 495, 498, 501, 545, 561, 612, 616, 665, 683, 691, 695, 710, 710, 715, 716, 719, 739, 782, 797, 1034, 1035, 1036, 1036, 1042, 1069, 1073, 1081, 1092, 1104, 1114, 1114, 1168, 1196, 1201, 1206], "ζ = 1/4*": [19, 32, 53, 53, 59, 60, 63, 65, 65, 70, 70, 73, 75, 78, 84, 88, 101, 105, 106, 108, 130, 145, 153, 159, 165, 166, 199, 205, 220, 237, 245, 257, 259, 269, 278, 314, 376, 395, 399, 410, 413, 421, 436, 457, 475, 476, 478, 487, 495, 496, 498, 501, 549, 560, 612, 615, 667, 685, 693, 698, 709, 711, 715, 715, 718, 732, 784, 795, 1035, 1035, 1036, 1036, 1046, 1065, 1074, 1079, 1094, 1102, 1115, 1116, 1172, 1190, 1202, 1207], "ζ = 1/2": [38, 38, 53, 53, 64, 64, 66, 66, 72, 72, 75, 75, 89, 89, 94, 94, 109, 109, 119, 119, 151, 151, 162, 162, 179, 179, 196, 196, 202, 202, 224, 224, 272, 272, 290, 290, 387, 387, 406, 406, 419, 419, 448, 448, 477, 477, 481, 481, 496, 496, 499, 499, 555, 555, 612, 612, 675, 675, 702, 702, 713, 713, 716, 716, 717, 717, 789, 789, 1035, 1035, 1036, 1036, 1056, 1056, 1076, 1076, 1098, 1098, 1116, 1116, 1181, 1181, 1205, 1205]}}, "density_of_states": {"bin_width_cm-1": 100, "percent_of_modes": [18, 13, 12, 5, 12, 6, 6, 9, 0, 0, 10, 7, 2], "percent_imaginary": "<0.1"}, "mean_frequency_cm-1": null, "zero_point_energy_meV_per_atom": null, "vibrational_entropy_J_per_K_mol_atoms": null, "isochoric_heat_capacity_J_per_K_mol_atoms": null}, "ground_state": {"method": "r²SCAN", "program": "our DFT code", "energy_above_hull_meV_per_atom": 0, "magnetic_order": "none"}, "notes_on_the_results": {"notes": ["The force constants are from frozen waves at 8 distinct wavevectors, on a superlattice that is at least 10 Å across. One more wave was calculated, where the interpolation was imaginary.", "It isn't settled whether any mode is imaginary. The lowest calculated mode is 13i cm⁻¹ at Γ. That mode's stiffness is within the calculation's noise of zero. It has 99% of its kinetic energy on O. O moves furthest.", "The sums over the modes don't count as values, since they need every mode to be real, which is in doubt. With every imaginary mode taken as a real one of the same size, the sums over the zone give a mean frequency of 487 cm⁻¹, a zero-point energy of 90.6 meV per atom, and at 298 K an entropy of 19.5 and a heat capacity of 16.2 J/(K·mol of atoms). The lowest gap in the spectrum runs from 323 to 369 cm⁻¹.", "The dispersion's lines are in the reciprocal axes of the conventional cell, and run from Γ up to the wave that doubles the primitive cell. A point with * is interpolated, which is least sure for the lowest branches, and can make a real mode imaginary. At ζ = 0 the longitudinal modes have their shift for that direction. Here the interpolation may well make the lowest modes too soft."]}, "run_times": {"this_property": ["Our DFT code, r²SCAN single point, 2 runs (28 atoms): 15 s (45 k-points) and 16 s (32 k-points) on 4 vCPUs (AMD EPYC).", "Our DFT code, r²SCAN single point, 135 runs: from 8 s (28 atoms, 32 k-points) to 31 s (84 atoms, 15 k-points) on 16 vCPUs (AMD EPYC), summing to 38 min.", "Our DFT code, r²SCAN DFPT permittivity and Born charges with their ground state (28 atoms, 24 k-points, further k-points of its own for the field's response): 17 s on 16 vCPUs (AMD EPYC).", "phonopy, phonon spectrum and thermal properties from given force constants (28 atoms): 6 s on 4 vCPUs (AMD EPYC).", "phonopy, phonon density of states from given force constants (28 atoms): 3 s on 4 vCPUs (AMD EPYC).", "phonopy, phonon dispersion from given force constants (28 atoms): 2 s on 4 vCPUs (AMD EPYC).", "Together these used 10 vCPU-hours."]}}